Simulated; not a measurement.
{"formula": "ScZr2Ti3N6", "space_group": "C2/m", "property": "plasma frequency and Fermi velocity", "method": {"name": "r²SCAN", "program": "The DFT code and BoltzTraP2 26.3.1", "known_error": "In our tests on 28 metals, its plasma frequencies missed the measured ones by 13% in the median and were mostly too high, most of all in the magnets Fe and FeSn, at 1.7 and 2.6 times the measured."}, "notes": ["BoltzTraP2 interpolated the bands from 10969 irreducible k-points. The sums over the Fermi surface are at 300 K, without spin–orbit coupling. The plasma frequency is Drude's, unscreened. All electrons are taken to have one mean free path λ, which isn't calculated. Correlations that make electrons heavier are left out."], "values": {"plasma_frequency_eV": 5.92, "rms_fermi_velocity_1e5_m_per_s": 6.26, "resistivity_times_mean_free_path_1e-16_ohm_m2": 9.31, "lowest_plasma_frequency_eV": 5.65, "highest_plasma_frequency_eV": 6.11, "resistivity_times_mean_free_path_along_best_axis_1e-16_ohm_m2": 8.8, "resistivity_times_mean_free_path_along_worst_axis_1e-16_ohm_m2": 10.1}, "structure": {"cell": {"a": 13.539, "b": 3.112, "c": 6.218, "beta": 103.12}, "sites": [["Sc", "2a", 0, 0, 0], ["Zr", "4i", 0.3345, 0, 0.6682], ["Ti", "2c", 0, 0, 0.5], ["Ti", "4i", 0.3355, 0, 0.1686], ["N", "4i", 0.1628, 0, 0.5925], ["N", "4i", 0.1688, 0, 0.0731], ["N", "4i", 0.4968, 0, 0.2553]], "relaxed_in": "r²SCAN", "starting_structure": "a calculated one from the Alexandria database"}, "ground_state": {"method": "r²SCAN", "program": "dft", "energy_above_hull_meV_per_atom": 48, "magnetic_order": "none"}, "notes_on_the_results": {"notes": ["The plasma frequency is 6.11 eV along b, 5.98 at 6° from the normal to the bc plane and 5.65 at 6° from c, with a root mean square of 5.92. On their own k-mesh, these sums have 0.36 states per eV and atom at the Fermi level.", "The resistivity times λ is 8.80 × 10⁻¹⁶ Ω m² along b, 9.14 at 2° from a and 10.1 at 2° from the normal to the ab plane, with a harmonic mean of 9.31."]}, "run_times": {"this_property": ["r²SCAN single point with band energies, 17 runs (12 atoms, 405 k-points): from 9 s (bands at 176 k-points) to 40 s (bands at 1,567 k-points) on 16 vCPUs (AMD EPYC), summing to 6.4 min.", "BoltzTraP2, band interpolation and Boltzmann transport, 3 runs (12 atoms, 7 bands): from 9 s (176 irreducible k-points) to 17 s (1,171 irreducible k-points) on 4 vCPUs (AMD EPYC), summing to 36 s.", "BoltzTraP2, band interpolation and Boltzmann transport, 2 runs (12 atoms, 7 bands): 44 s (4,057 irreducible k-points) and 7.2 min (10,969 irreducible k-points) on 32 vCPUs (AMD EPYC).", "Together these used 6.0 vCPU-hours."]}}